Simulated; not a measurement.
{"formula": "Ga5As3Se3", "space_group": "Pmm2", "property": "relaxed structure and formation energy", "method": {"name": "r²SCAN+rVV10", "program": "dft", "known_error": "On compounds with a large volume per atom in our tests, it missed measured formation enthalpies by 0.06 eV per atom and volumes by 1.7% on average. Its competing phases and elements may have used any of our builds. Put on one zero, their energies agreed within 0.13 meV per atom in nine of ten, but about one magnetic run in fifty ended in another state."}, "notes": ["A learned potential took the relaxation's first steps, and DFT finished it. No distortion of lower symmetry was looked for, except any that an order of spins or orbitals brings, so the crystal may be unstable against one.", "The hull is built from a list of measured and predicted phases of these elements, in the same method. Most of those were relaxed by a learned potential and then loosely by DFT, which in a few left the potential's cell as it was.", "A label such as Ga1 counts that element's sites, in the structure's order.", "The formation energy is relative to α-Ga, grey As and trigonal Se.", "Our list of phases has no other structure of this formula, so none was compared."], "caution": "Some of these results are doubtful; see the notes after them.", "structure": {"cell": {"a": 3.932, "b": 11.768, "c": 5.62}, "sites": [["Ga", "1a", 0, 0, 0], ["Ga", "2g", 0, 0.3419, 0.0079], ["Ga", "2h", 0.5, 0.1695, 0.5033], ["As", "1c", 0.5, 0, 0.2541], ["As", "2g", 0, 0.1718, 0.7573], ["Se", "1b", 0, 0.5, 0.7553], ["Se", "2h", 0.5, 0.3454, 0.2768]], "relaxed_in": "r²SCAN+rVV10", "before_relaxation": {"source": "a calculated one, made by putting other elements into a structure from the Materials Project or the Crystallography Open Database and relaxing it with the learned potential PET-OMat", "space_group": "Pmm2", "cell": {"a": 4.016, "b": 12.013, "c": 5.732}, "sites": [["Ga", "1a", 0, 0, 0], ["Ga", "2g", 0, 0.341, 0.01], ["Ga", "2h", 0.5, 0.1684, 0.5037], ["As", "1c", 0.5, 0, 0.2535], ["As", "2g", 0, 0.1717, 0.7569], ["Se", "1b", 0, 0.5, 0.7635], ["Se", "2h", 0.5, 0.3434, 0.2768]]}}, "values": {"formation_energy_eV_per_atom": -0.549, "energy_above_hull_meV_per_atom": 7, "cohesive_energy_eV_per_atom": 3.5, "band_gap_eV": 0.95, "gap_is_direct": true, "least_direct_gap_eV": 0.95, "density_g_per_cm3": 5.17, "volume_Å3_per_atom": 23.64, "magnetic_order": "none", "dimensions_of_bonding": 3, "is_polar": true, "nearest_neighbours_Å": {"Ga–Se": 2.34, "Ga–As": 2.43}, "neighbours": {"Ga1": "4 As (2 at 2.43 and 2 at 2.44 Å) [GaAs₄ tetrahedron]", "Ga2": "3 Se (1 at 2.34 and 2 at 2.48 Å) and 1 As at 2.45 Å [GaSe₃As tetrahedron, angles 105 to 111°]", "Ga3": "3 As (2 at 2.43 and 1 at 2.44 Å) and 1 Se at 2.43 Å [GaAs₃Se tetrahedron]", "As1 and As2": "4 Ga at 2.43 to 2.45 Å", "Se1": "2 Ga at 2.34 Å (105° apart)", "Se2": "3 Ga (1 at 2.43 and 2 at 2.48 Å)"}, "shortest_distances_of_other_pairs_Å": {"Ga–Ga": 3.72}, "lowest_mixture_of_other_formulas": [{"formula": "GaAs", "space_group": "F-43m", "share_of_atoms": 0.545, "formation_energy_eV_per_atom": -0.441, "structure_is_from": "the Materials Project"}, {"formula": "Ga2Se3", "space_group": "Cc", "share_of_atoms": 0.455, "formation_energy_eV_per_atom": -0.694, "structure_is_from": "the Materials Project"}], "energy_above_that_mixture_meV_per_atom": 7}, "measured": ["Measured on Ga2.5As1.5Se1.5 (alloy, sphalerite, F-43m): band gap 1.6 eV (conductivity and Hall vs temperature)."], "notes_on_the_results": {"notes": ["Through its 4 As, Ga1 shares corners with 12 Ga (Ga–As–Ga 108 to 111°). Through its 1 As and 3 Se, Ga2 shares corners with 8 Ga (Ga–Se/As–Ga 105 to 111°). Through its 3 As and 1 Se, Ga3 shares corners with 11 Ga (Ga–As/Se–Ga 108 to 110°).", "The relaxed crystal is itself among the listed phases, one from Alexandria.", "No moments survive from a start with parallel spins.", "The band gap is direct, at Γ. The valence bands are as high at the zone-boundary point k = (0, 0.5, 0), to within 0.01 eV. Here k is in the reciprocal axes of the conventional cell.", "At its size, the gap in r²SCAN+rVV10 is typically 20 to 40% too narrow, by our tests, and can be under half the real one."]}, "run_times": {"relaxation_and_ground_state": ["The learned potential PET-MAD, first guess at the structure, which DFT may not use (11 atoms): 14 s on 4 vCPUs (Intel Xeon).", "r²SCAN+rVV10 single point, 2 runs (11 atoms): 22 s (140 k-points) and 31 s (32 k-points, spin-polarised) on 4 vCPUs (AMD EPYC).", "r²SCAN+rVV10 relaxation (11 atoms, 72 k-points, 6 steps): 12 s on 16 vCPUs (AMD EPYC).", "r²SCAN+rVV10 single point with band energies (11 atoms, 100 k-points, bands at 118 k-points): 22 s on 16 vCPUs (AMD EPYC).", "r²SCAN+rVV10 single point with band energies (11 atoms, 100 k-points, bands at 26 k-points): 25 s on 4 vCPUs (AMD EPYC).", "Together these used 15 vCPU-minutes."]}}